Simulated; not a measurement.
{"formula": "TaCu5Zn4", "space_group": "P4/mmm", "property": "Bader charges", "method": {"name": "r²SCAN, with Bader's analysis of the density", "program": "our DFT code", "known_error": "In our tests on over 100 crystals, our DFT code's and VASP's mean charges of an element differed by 0.01 e in the median, and by about 0.3 e at most, in perchlorates, where our DFT code's match a calculation with all the electrons."}, "notes": ["Sites are numbered by element in the order of the structure's list, and are given only where an element's atoms differ by 0.05 e or more.", "A Bader charge is not an oxidation state: in a salt it's usually smaller, and in an alloy it also counts how the atoms share the space.", "Our own script averages the atoms' charges, and gives any maximum of the density on a bond between two like atoms of a non-metal or metalloid to those atoms.", "Electrons between the atoms, as in an electride, count as an atom's unless the density has a maximum there.", "The values leave out spin–orbit coupling."], "structure": {"cell": {"a": 2.834, "c": 16.067}, "sites": [["Ta", "1a", 0, 0, 0], ["Cu", "1d", 0.5, 0.5, 0.5], ["Cu", "2h", 0.5, 0.5, 0.1157], ["Cu", "2h", 0.5, 0.5, 0.3075], ["Zn", "2g", 0, 0, 0.2104], ["Zn", "2g", 0, 0, 0.4039]], "relaxed_in": "r²SCAN", "starting_structure": "a calculated one from the Alexandria database"}, "values": {"mean_charges_e": {"Ta": 0.8, "Cu": -0.29, "Zn": 0.16}, "charges_of_unlike_sites_e": {"Cu1": -0.18, "Cu2": -0.47, "Cu3": -0.17}, "mean_basin_volumes_Å3": {"Ta": 15.3, "Cu": 13.0, "Zn": 12.2}}, "ground_state": {"method": "r²SCAN", "program": "our DFT code", "energy_above_hull_meV_per_atom": 35, "magnetic_order": "none"}, "run_times": {"this_property": ["Our DFT code, r²SCAN single point with Bader charges (10 atoms, 676 k-points): 38 s on 4 vCPUs (AMD EPYC)."]}}